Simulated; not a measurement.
{"step": "SiClI* → SiI* + Cl*", "face": "CsCl-type RuSi(110)", "about": "Part of a network of reactions for the thermal atomic layer deposition of RuSi on itself. The slab was cut from the crystal at rev-vdW-DF2's lattice (a = 2.931 Å), and is 6.3 Å thick, with its lowest 50% of atoms held and Ru and Si outermost. In rev-vdW-DF2 it had the lowest surface energy of 8 endings of 5 low-index faces that aren't polar, each in its smallest cell, at chemical potentials midway between those of the film's equilibria with its two neighbouring solids. In rev-vdW-DF2's tests of this slab with Cl, CO and an adatom, a finer k-mesh than the energies' moved an energy of adsorption by up to 0.03 eV (1.5%), a wider cell (where the site was the same) by 0.02 eV (1.1%), and more held layers by 0.04 eV (2.2%), where the percentages are of those energies' mean size. The film is taken to be this form of the crystal, though it may grow in another, or be amorphous.", "method": "Plane-wave PAW DFT in our DFT code. rev-vdW-DF2 made the structures and vibrations, from starts that learned potentials proposed, and r²SCAN+rVV10, optB88-vdW and RPBE are single points on those structures. optB88-vdW is close kin to rev-vdW-DF2, so their agreement shows little, and RPBE has no dispersion, so it binds large fragments too weakly. A star marks what is adsorbed. Each fragment is alone in its cell on a clean face, where a film that grows is crowded and rough. Energies are electronic, with no zero-point energy unless they say so. The slab is Ru32Si32, with its lowest 32 atoms held, in a cell of 0.97 nm² by 22.5 Å, with a dipole correction. Its k-mesh is 2×2 shifted for structures and 3×3 for energies, which are extrapolated from a Gaussian smearing of 0.2 eV. Each energy had a search for lower electronic states. rev-vdW-DF2's also tested for a magnet, and the other methods have spin only where it found one. Wavenumbers are with the slab held still, so by the reduced mass the stretch of a bond to one of its atoms is too low, by up to about half where that atom is much the lighter. Reactants and products are each at their lowest found, and apart, from runs that aren't among those timed here. Atoms count as bonded within 1.22 times the sum of their covalent radii plus 0.1 Å, and hollows of different stacking aren't told apart.", "search": "The learned potential PET-MAD began 18 scans and 40 guesses with the bonds half made, and refined the lowest, which it also tried at 24 other places. Another learned potential climbed from 32 copies of the lowest tops. DFT tried 2 of the lowest paths, and a lower one may exist. Moves between sites and conformers are taken to be faster than the step. One calculator jumped between all these structures, which is the likely cause of any warning on its trajectory's energy.", "known_errors": ["Against 15 barriers of small molecules on Ru, Rh, Ir and NiAl, derived from measurements (three are those of functionals that match molecular beams, one of them RPBE), the mean absolute error was 0.41 eV (46% of the mean size) in rev-vdW-DF2, 0.50 (55%) in r²SCAN+rVV10, 0.35 (39%) in optB88-vdW and 0.16 (18%) in RPBE. On average rev-vdW-DF2 put the 7 from the gas 0.56 eV (77%) too low, the 5 splittings on the surface 0.29 eV (31%) too low and the 3 recombinations 0.28 eV (22%) too high. In rev-vdW-DF2, 29 differences between them of over 0.2 eV (0.87 on average) were 58% off, and 86% had the right sign. So rev-vdW-DF2 missed our pass mark (0.2 eV and 25%, with differences under 50% off and 85% right in sign). RPBE met it. Trends between faces are barely tested. No measured case had a halogen, a precursor or a large ligand, or was on Mo or a silicide.", "A random 162 steps were searched again on PET-MAD alone, about three times as hard and from another seed. In rev-vdW-DF2 its top was over 0.1 eV lower (about 14% of a typical barrier) in 24, and that much higher in 11. Only 10 of the lower ones were converged saddles that lead to the products, and those were at most 0.5 eV lower.", "As a test of the program alone, VASP made r²SCAN+rVV10 single points on the same structures for 1099 steps of smaller fragments without spin. Its barriers differed from our DFT code's by a mean 0.004 eV (0.6% of their mean size), and by at most 0.03."], "outcome": "The top is a saddle that was converged on DFT's forces, with a negative curvature along its mode. DFT relaxations from its two sides gave the structures before and after it. Those could stop at 0.05 eV/Å, so either may be a shelf and no true minimum.", "top_above_the_reactants_eV": {"rev-vdW-DF2": 0.53, "r²SCAN+rVV10": 0.57, "optB88-vdW": 0.56, "RPBE": 0.6, "range": "0.07 eV, 12% of their mean size (0.04 eV without RPBE)"}, "reaction_energy_eV": {"rev-vdW-DF2": 0.39, "r²SCAN+rVV10": 0.39, "optB88-vdW": 0.46, "RPBE": 0.45, "range": "0.07 eV, 17% of their mean size (0.07 eV without RPBE)", "signs": "agree"}, "rates": {"about": "By transition-state theory, at kT/h over the highest in free energy of the top and the two sides, with no tunnelling, diffusion or count of equivalent paths. Where two fragments meet, a constant is per site, and is to be multiplied by both coverages. The adsorbate's atoms vibrate harmonically on a rigid slab, with imaginary modes and those under 50 cm⁻¹ raised to that, which understates the entropy of what is loosely bound.", "°C": [200, 300, 400], "forward": {"rev-vdW-DF2_zero_point_change_to_the_top_eV": -0.02, "rev-vdW-DF2_prefactor_over_the_top_at_300_°C_per_s": "3.1e+12", "log10_rate_constant_per_s": {"rev-vdW-DF2": [7.0, 7.9, 8.6], "r²SCAN+rVV10": [6.5, 7.6, 8.3], "optB88-vdW": [6.7, 7.7, 8.4], "RPBE": [6.3, 7.4, 8.2], "range": [0.7, 0.5, 0.4], "range_without_RPBE": [0.5, 0.3, 0.3]}}, "backward": {"rev-vdW-DF2_zero_point_change_to_the_top_eV": -0.01, "rev-vdW-DF2_prefactor_over_the_top_at_300_°C_per_s": "1.9e+12", "log10_rate_constant_per_s": {"rev-vdW-DF2": [10.8, 11.1, 11.3], "r²SCAN+rVV10": [10.4, 10.7, 11.0], "optB88-vdW": [11.3, 11.5, 11.6], "RPBE": [10.8, 11.1, 11.2], "range": [0.9, 0.8, 0.6], "range_without_RPBE": [0.9, 0.8, 0.6]}}}, "in_rev-vdW-DF2": {"apart": {"SiClI*": "Si to 2 Ru and 2 Si", "Cl*": "Cl to 2 Ru", "SiI*": "Si to 2 Ru and 2 Si"}, "along_the_path": {"before": {"eV_against_the_top_on_the_structures_mesh": -0.52, "parting_Cl1–Si2_Å": 2.1, "bonded": "Si to 2 Ru and 1 Si"}, "top": {"eV_against_the_top_on_the_structures_mesh": 0.0, "parting_Cl1–Si2_Å": 2.53, "bonded": "Cl to 1 Ru; Si to 2 Ru and 1 Si"}, "after": {"eV_against_the_top_on_the_structures_mesh": -0.13, "parting_Cl1–Si2_Å": 4.24, "bonded": "Cl to 1 Ru; Si to 2 Ru and 2 Si"}}, "at_the_top": {"bonds_to_the_slab_Å": {"Cl1–Ru(s)": [2.72], "Si2–Ru(s)": [2.34, 2.44], "Si2–Si(s)": [2.61]}, "own_bonds_Å": {"Cl1–Si2": 2.53, "Si2–I3": 2.46}, "bader_charge_e": -0.04, "bader_charges_e": {"Cl1": -0.56, "Si2": 0.92, "I3": -0.4}, "work_function_eV": {"clean": 5.14, "with_it": 5.21}, "d_band_centre_of_the_bonded_atoms_when_clean_eV": -1.33, "largest_move_of_a_slab_atom_Å": 0.25, "wavenumbers_cm-1": "60i 23 43 77 96 142 204 225 448", "structure_Å": "Cl1 0.00 0.00 2.31; Si2 2.29 -0.94 1.78; I3 2.98 -1.19 4.13; Ru(s) -1.34 0.15 -0.05; Si(s) 1.11 0.25 -0.22; Ru(s) 1.98 -2.30 -0.10; Ru(s) 3.57 0.11 -0.01"}}, "run_times": ["a search for a fragment's poses with the learned potential PET-MAD (67 atoms): 311 s on 16 vCPUs (Intel Xeon).", "a search for a step's saddles with the learned potential PET-MAD (67 atoms): 951 s on 16 vCPUs (Intel Xeon).", "rev-vdW-DF2 search for a saddle and its ends in our DFT code, with the learned potential PET-MAD choosing the steps (67 atoms): 437 s on 16 vCPUs (Intel Xeon).", "rev-vdW-DF2 relaxation of a slab in our DFT code (64 atoms): 22 s on 16 vCPUs (AMD EPYC).", "rev-vdW-DF2 single point on a slab in our DFT code, with a search for lower electronic states, 3 runs (64 to 67 atoms): 13 to 143 s each on 16 vCPUs (AMD EPYC).", "r²SCAN+rVV10 single point on a slab in our DFT code, with a search for lower electronic states, 2 runs (64 to 67 atoms): 57 to 252 s each on 16 vCPUs (AMD EPYC, Intel Xeon).", "optB88-vdW single point on a slab in our DFT code, with a search for lower electronic states, 2 runs (64 to 67 atoms): 25 to 94 s each on 16 vCPUs (AMD EPYC, Intel Xeon).", "RPBE single point on a slab in our DFT code, with a search for lower electronic states, 2 runs (64 to 67 atoms): 15 to 68 s each on 16 vCPUs (AMD EPYC, Intel Xeon).", "searches for saddles and their ends with a learned potential, and not DFT (67 atoms): 18 s on one shared H100.", "rev-vdW-DF2 force constants of an adsorbate by finite differences in our DFT code (67 atoms): 560 s on 16 vCPUs (Intel Xeon)."]}